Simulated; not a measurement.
{"formula": "K3Na2I5", "space_group": "Immm", "property": "refractive index and optical absorption", "method": {"name": "r²SCAN with spin–orbit coupling, by independent particles, with the shift that would give HSE06's gap without the coupling, and without excitons, local fields or phonons", "program": "dft", "known_error": "In our tests it missed 15 measured gaps of compounds of Tl, Pb or Bi by 0.4 eV on average, mostly too low, and eight refractive indices were 4% too high."}, "notes": ["Each transition is smeared by 0.1 eV, which limits how well an onset is placed.", "The onsets rest on HSE06's gap, which is too narrow in such halides, and leave out excitons, which lower a real edge and so take back part of that error. In our tests on five, that gap lay from 1.5 eV under the measured edge of absorption to 0.3 above it.", "The remaining notes are on the crystal's structure and ground state.", "The gap of a halide in r²SCAN+rVV10 is typically 25 to 35% too narrow, by our tests.", "With spin–orbit coupling a gap in r²SCAN+rVV10 is usually too narrow, so it needn't be nearer the real one than the gap without."], "structure": {"cell": {"a": 4.722, "b": 6.837, "c": 24.101}, "sites": [["K", "2a", 0, 0, 0], ["K", "4i", 0, 0, 0.3944], ["Na", "4i", 0, 0, 0.2018], ["I", "2d", 0.5, 0, 0.5], ["I", "4j", 0.5, 0, 0.1082], ["I", "4j", 0.5, 0, 0.2906]], "relaxed_in": "r²SCAN+rVV10", "starting_structure": "a calculated one, made by putting other elements into a structure from the Materials Project or the Crystallography Open Database and relaxing it with the learned potential PET-OMat"}, "values": {"refractive_index_at_long_wavelengths": 1.77, "electronic_permittivity": 3.13, "refractive_index_at_589_nm": 1.81, "refractive_index_at_589_nm_by_polarisation": {"along a": 1.81, "along b": 1.81, "along c": 1.82}, "birefringence_at_long_wavelengths": 0.003, "birefringence_at_589_nm": 0.003, "abbe_number": 25, "onset_of_direct_absorption_at_1_per_μm_eV": 4.54, "onset_above_band_gap_eV": 0.04, "onset_of_direct_absorption_at_10_per_μm_eV": 5.67, "direct_absorption_at_589_nm_per_μm": 0, "efficiency_of_an_ideal_solar_cell_0.5_μm_thick_by_direct_absorption_percent": 0.0}, "ground_state": {"method": "r²SCAN+rVV10", "program": "dft", "energy_above_hull_meV_per_atom": 13, "magnetic_order": "none"}, "notes_on_the_results": {"notes": ["Every transition is moved up by 0.31 eV, which without the coupling would make the least direct gap 4.80 eV, as in HSE06. The coupling narrows r²SCAN's least direct gap by 0.31 eV, to 4.19 eV, which the shift makes 4.49 eV. It narrows r²SCAN's band gap by 0.31 eV, and the same change turns the 4.80 eV in HSE06 into 4.49 eV.", "The polarisations' onsets lie close together: their spread, from where one reaches 1 per μm to where all do, is 0.04 eV.", "Up to 11 eV, the mean ε₂, smoothed by 0.1 eV, has peaks of 6.1 at 6.9 eV and 5.2 at 8.5 eV.", "Without the coupling, by the same functional and shift, absorption would reach 1 per μm at 4.83 eV, which is 0.03 eV above its band gap of 4.80 eV; the index at 589 nm would be 1.81; the Abbe number would be 26.0; a film's efficiency would be 0.0%."]}, "run_times": {"this_property": ["r²SCAN single point, 2 runs (10 atoms): 11 s (25 k-points) and 21 s (96 k-points) on 4 vCPUs (Intel Xeon).", "r²SCAN single point with band energies (10 atoms, 25 k-points, bands at 59 k-points): 8 s on 16 vCPUs (Intel Xeon).", "r²SCAN single point with band energies (10 atoms, 25 k-points, bands at 4 k-points): 11 s on 4 vCPUs (Intel Xeon).", "HSE06 single point with band energies (10 atoms, 15 k-points, bands at 5 k-points): 13 s on 16 vCPUs (Intel Xeon).", "r²SCAN+SOC single point with band energies (10 atoms, 25 k-points, with a search for the band edges over many further k-points): 18 s on 16 vCPUs (Intel Xeon).", "r²SCAN+SOC single point with independent-particle optics (10 atoms, 64 k-points, 1,728-point k-mesh for the optics, 262 bands): 11 min on 16 vCPUs (Intel Xeon).", "r²SCAN single point with independent-particle optics (10 atoms, 64 k-points, 1,728-point k-mesh for the optics, 131 bands): 71 s on 16 vCPUs (Intel Xeon).", "r²SCAN single point with independent-particle optics (10 atoms, 40 k-points, 20-point k-mesh for the optics, 131 bands, k·p interpolation between the k-points): 1.9 min on 4 vCPUs (Intel Xeon).", "Together these used 3.7 vCPU-hours."]}}